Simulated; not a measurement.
{"formula": "Hg2AsCl2", "space_group": "C2/m", "property": "infrared spectrum", "method": {"name": "r²SCAN+rVV10, from the harmonic vibrations at Γ and the Born charges, with the response to a field in r²SCAN", "program": "dft", "known_error": "In our tests of r²SCAN on 200 measured infrared and Raman lines of 41 crystals, half of the frequencies were within 1.6% and nine in ten within 7%, soft ones worst, but no intensity was compared with a measurement."}, "notes": ["By symmetry, the optical modes are 18Ag + 12Bg, seen in Raman spectra alone; and 11Au + 16Bu, seen in infrared spectra alone.", "Only a few kinds of bond are examined in naming a mode's motion, so it may also stretch others.", "The lines are at their harmonic, transverse frequencies. Stability away from Γ wasn't calculated. Intensities are areas, averaged over directions and for a mole of the formula as it's written. A relative one has the largest as 100, and is null where symmetry forbids the line. Brackets give the direction of the field that is absorbed. Only the main shares of the kinetic energy are given.", "The values leave out spin–orbit coupling.", "The remaining notes are on the crystal's structure and ground state.", "The gap in r²SCAN+rVV10 is typically 20 to 30% too narrow, by our tests."], "caution": "Some of these results are doubtful; see the notes after them.", "structure": {"cell": {"a": 14.029, "b": 8.231, "c": 8.862, "beta": 97.2}, "sites": [["Hg", "4i", 0.2185, 0, 0.4793], ["Hg", "4i", 0.2775, 0, 0.9583], ["Hg", "8j", 0.0183, 0.247, 0.7561], ["As", "4i", 0.0423, 0, 0.3898], ["As", "4i", 0.4442, 0, 0.0919], ["Cl", "4i", 0.1103, 0, 0.0148], ["Cl", "4i", 0.3913, 0, 0.5198], ["Cl", "8j", 0.2313, 0.2247, 0.7389]], "relaxed_in": "r²SCAN+rVV10", "starting_structure": "a measured one from the Crystallography Open Database"}, "values": {"infrared_active_lines": 27, "strongest_line_cm-1": 84, "its_intensity_km_per_mol": 100, "total_intensity_km_per_mol": 684, "highest_polar_longitudinal_frequency_cm-1": 288, "lines": [{"frequency_cm-1": 13, "symmetry": "Bg", "relative_intensity": null, "raman_active": true, "kinetic_energy": "Hg 91%"}, {"frequency_cm-1": 25, "symmetry": "Au (∥ b)", "relative_intensity": 2, "raman_active": false, "kinetic_energy": "Hg 95%"}, {"frequency_cm-1": 26, "symmetry": "Ag", "relative_intensity": null, "raman_active": true, "kinetic_energy": "Hg 96%"}, {"frequency_cm-1": 26, "symmetry": "Bg", "relative_intensity": null, "raman_active": true, "kinetic_energy": "Hg 78%, Cl 21%"}, {"frequency_cm-1": 28, "symmetry": "Bu (⊥ b)", "relative_intensity": 7, "raman_active": false, "kinetic_energy": "Hg 92%"}, {"frequency_cm-1": 30, "symmetry": "Bg", "relative_intensity": null, "raman_active": true, "kinetic_energy": "Hg 76%, Cl 21%"}, {"frequency_cm-1": 33, "symmetry": "Au (∥ b)", "relative_intensity": 0, "raman_active": false, "kinetic_energy": "Hg 98%"}, {"frequency_cm-1": 36, "symmetry": "Ag", "relative_intensity": null, "raman_active": true, "kinetic_energy": "Hg 95%"}, {"frequency_cm-1": 42, "symmetry": "Au (∥ b)", "relative_intensity": 5, "raman_active": false, "kinetic_energy": "Hg 90%"}, {"frequency_cm-1": 44, "symmetry": "Bu (⊥ b)", "relative_intensity": 3, "raman_active": false, "kinetic_energy": "Hg 71%, As 19%"}, {"frequency_cm-1": 45, "symmetry": "Ag", "relative_intensity": null, "raman_active": true, "kinetic_energy": "Hg 97%"}, {"frequency_cm-1": 47, "symmetry": "Bg", "relative_intensity": null, "raman_active": true, "kinetic_energy": "Cl 52%, Hg 48%"}, {"frequency_cm-1": 48, "symmetry": "Au (∥ b)", "relative_intensity": 4, "raman_active": false, "kinetic_energy": "Hg 84%"}, {"frequency_cm-1": 51, "symmetry": "Bu (⊥ b)", "relative_intensity": 25, "raman_active": false, "kinetic_energy": "Hg 78%"}, {"frequency_cm-1": 59, "symmetry": "Ag", "relative_intensity": null, "raman_active": true, "kinetic_energy": "Hg 94%"}, {"frequency_cm-1": 60, "symmetry": "Bg", "relative_intensity": null, "raman_active": true, "kinetic_energy": "Hg 70%, Cl 29%"}, {"frequency_cm-1": 65, "symmetry": "Bu (⊥ b)", "relative_intensity": 44, "raman_active": false, "kinetic_energy": "Hg 59%, Cl 31%"}, {"frequency_cm-1": 67, "symmetry": "Ag", "relative_intensity": null, "raman_active": true, "kinetic_energy": "Hg 58%, Cl 33%"}, {"frequency_cm-1": 67, "symmetry": "Au (∥ b)", "relative_intensity": 72, "raman_active": false, "kinetic_energy": "Cl 78%, Hg 21%"}, {"frequency_cm-1": 69, "symmetry": "Bg", "relative_intensity": null, "raman_active": true, "kinetic_energy": "Hg 83%, As 16%"}, {"frequency_cm-1": 70, "symmetry": "Bu (⊥ b)", "relative_intensity": 7, "raman_active": false, "kinetic_energy": "Hg 82%"}, {"frequency_cm-1": 74, "symmetry": "Au (∥ b)", "relative_intensity": 38, "raman_active": false, "kinetic_energy": "Cl 95%"}, {"frequency_cm-1": 80, "symmetry": "Ag", "relative_intensity": null, "raman_active": true, "kinetic_energy": "Cl 58%, Hg 38%"}, {"frequency_cm-1": 84, "symmetry": "Bu (⊥ b)", "relative_intensity": 100, "raman_active": false, "kinetic_energy": "Cl 48%, Hg 31%, As 21%"}, {"frequency_cm-1": 86, "symmetry": "Ag", "relative_intensity": null, "raman_active": true, "kinetic_energy": "Cl 49%, Hg 46%"}, {"frequency_cm-1": 90, "symmetry": "Bg", "relative_intensity": null, "raman_active": true, "kinetic_energy": "Cl 85%, Hg 15%"}, {"frequency_cm-1": 91, "symmetry": "Ag", "relative_intensity": null, "raman_active": true, "kinetic_energy": "Cl 67%, Hg 30%"}, {"frequency_cm-1": 108, "symmetry": "Bu (⊥ b)", "relative_intensity": 71, "raman_active": false, "kinetic_energy": "Cl 84%"}, {"frequency_cm-1": 113, "symmetry": "Bg", "relative_intensity": null, "raman_active": true, "kinetic_energy": "Cl 93%"}, {"frequency_cm-1": 113, "symmetry": "Bu (⊥ b)", "relative_intensity": 21, "raman_active": false, "kinetic_energy": "Cl 71%, As 19%"}, {"frequency_cm-1": 114, "symmetry": "Au (∥ b)", "relative_intensity": 6, "raman_active": false, "kinetic_energy": "Cl 99%"}, {"frequency_cm-1": 126, "symmetry": "Bu (⊥ b)", "relative_intensity": 1, "raman_active": false, "kinetic_energy": "As 57%, Cl 33%"}, {"frequency_cm-1": 129, "symmetry": "Bg", "relative_intensity": null, "raman_active": true, "kinetic_energy": "Cl 96%"}, {"frequency_cm-1": 131, "symmetry": "Ag", "relative_intensity": null, "raman_active": true, "kinetic_energy": "Cl 76%, Hg 23%"}, {"frequency_cm-1": 133, "symmetry": "Au (∥ b)", "relative_intensity": 2, "raman_active": false, "kinetic_energy": "Cl 100%"}, {"frequency_cm-1": 134, "symmetry": "Ag", "relative_intensity": null, "raman_active": true, "kinetic_energy": "Hg 69%, Cl 26%"}, {"frequency_cm-1": 140, "symmetry": "Bu (⊥ b)", "relative_intensity": 18, "raman_active": false, "kinetic_energy": "Cl 94%"}, {"frequency_cm-1": 141, "symmetry": "Ag", "relative_intensity": null, "raman_active": true, "kinetic_energy": "Cl 95%"}, {"frequency_cm-1": 163, "symmetry": "Bu (⊥ b)", "relative_intensity": 14, "raman_active": false, "kinetic_energy": "As 37%, Cl 36%, Hg 27%"}, {"frequency_cm-1": 167, "symmetry": "Au (∥ b)", "relative_intensity": 32, "raman_active": false, "kinetic_energy": "Cl 97%", "motion": "stretches Hg–Cl"}, {"frequency_cm-1": 169, "symmetry": "Bg", "relative_intensity": null, "raman_active": true, "kinetic_energy": "Cl 95%", "motion": "stretches Hg–Cl"}, {"frequency_cm-1": 180, "symmetry": "Bu (⊥ b)", "relative_intensity": 32, "raman_active": false, "kinetic_energy": "Cl 66%, As 18%, Hg 16%", "motion": "stretches Hg–Cl"}, {"frequency_cm-1": 189, "symmetry": "Ag", "relative_intensity": null, "raman_active": true, "kinetic_energy": "Cl 96%", "motion": "stretches Hg–Cl"}, {"frequency_cm-1": 214, "symmetry": "Au (∥ b)", "relative_intensity": 0, "raman_active": false, "kinetic_energy": "As 99%"}, {"frequency_cm-1": 220, "symmetry": "Bu (⊥ b)", "relative_intensity": 0, "raman_active": false, "kinetic_energy": "As 75%, Cl 20%"}, {"frequency_cm-1": 233, "symmetry": "Bg", "relative_intensity": null, "raman_active": true, "kinetic_energy": "As 97%"}, {"frequency_cm-1": 239, "symmetry": "Bu (⊥ b)", "relative_intensity": 35, "raman_active": false, "kinetic_energy": "As 49%, Cl 34%, Hg 16%"}, {"frequency_cm-1": 240, "symmetry": "Ag", "relative_intensity": null, "raman_active": true, "kinetic_energy": "As 84%"}, {"frequency_cm-1": 253, "symmetry": "Au (∥ b)", "relative_intensity": 19, "raman_active": false, "kinetic_energy": "As 69%, Hg 30%"}, {"frequency_cm-1": 259, "symmetry": "Bu (⊥ b)", "relative_intensity": 67, "raman_active": false, "kinetic_energy": "Cl 51%, As 27%, Hg 22%", "motion": "stretches Hg–Cl"}, {"frequency_cm-1": 259, "symmetry": "Ag", "relative_intensity": null, "raman_active": true, "kinetic_energy": "As 74%"}, {"frequency_cm-1": 270, "symmetry": "Bg", "relative_intensity": null, "raman_active": true, "kinetic_energy": "As 75%, Hg 24%"}, {"frequency_cm-1": 272, "symmetry": "Ag", "relative_intensity": null, "raman_active": true, "kinetic_energy": "As 97%", "motion": "stretches As–As"}, {"frequency_cm-1": 278, "symmetry": "Bu (⊥ b)", "relative_intensity": 56, "raman_active": false, "kinetic_energy": "Cl 72%, Hg 20%", "motion": "stretches Hg–Cl"}, {"frequency_cm-1": 283, "symmetry": "Ag", "relative_intensity": null, "raman_active": true, "kinetic_energy": "As 97%", "motion": "stretches As–As"}, {"frequency_cm-1": 299, "symmetry": "Ag", "relative_intensity": null, "raman_active": true, "kinetic_energy": "Cl 82%", "motion": "stretches Hg–Cl"}, {"frequency_cm-1": 310, "symmetry": "Ag", "relative_intensity": null, "raman_active": true, "kinetic_energy": "Cl 79%", "motion": "stretches Hg–Cl"}]}, "ground_state": {"method": "r²SCAN+rVV10", "program": "dft", "energy_above_hull_meV_per_atom": 0, "magnetic_order": "none"}, "notes_on_the_results": {"notes": ["The Born charges, as means over directions and each element's atoms, are 1.89 for Hg, −0.21 for As and −1.78 for Cl. A line's dipole needn't follow from the mean Born charges, since their principal values run from 0.81 to 3.01 for Hg, from −0.78 to 0.55 for As and from −2.40 to −1.15 for Cl.", "The lowest vibration at Γ, at 13 cm⁻¹, is too near zero to tell whether the crystal would distort."]}, "run_times": {"this_property": ["r²SCAN+rVV10 finite-difference Γ-point phonons with their ground state (20 atoms, 36 k-points): 6.2 min on 16 vCPUs (Intel Xeon).", "r²SCAN DFPT permittivity and Born charges with their ground state (20 atoms, 36 k-points, further k-points of its own for the field's response): 2.8 min on 16 vCPUs (Intel Xeon).", "Together these used 2.4 vCPU-hours."]}}